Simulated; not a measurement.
{"formula": "La2FeSbO7", "space_group": "Imma", "property": "altermagnetism and spin splitting", "method": {"name": "r²SCAN+U (U = 2.5 eV on Fe)", "program": "dft", "known_error": "Its classing of a given order agreed with a second analysis for all 137 antiferromagnets in our tests, and r²SCAN overstated the largest splitting by 40% in the one metal that we set against photoemission (Yang et al., arXiv:2405.12575)."}, "notes": ["A mean splitting is over a k-mesh with points where symmetry allows no splitting, which in our tests made it typically 5% too low, and can hide most of a small one.", "The remaining notes are on the crystal's structure and ground state.", "In our tests on oxides, the gap in r²SCAN with a U missed measured ones by 0.5 eV on average, and was about as often too wide as too narrow.", "r²SCAN+U can choose the wrong magnetic order, or give one to a crystal that really has none."], "values": {"is_altermagnet": true, "largest_spin_moment_within_a_sphere_μB": 4.04, "wave_type": "d", "mean_splitting_in_the_top_1_eV_of_filled_states_eV": 0.056, "mean_splitting_in_the_bottom_1_eV_of_empty_states_eV": 0.021, "largest_splitting_in_those_filled_states_eV": 0.351, "is_clearly_below_other_sorts_of_order": true, "best_other_order_less_best_altermagnet_meV_per_magnetic_atom": 3.7}, "structure": {"cell": {"a": 7.45, "b": 7.532, "c": 10.566}, "sites": [["La", "4a", 0, 0, 0], ["La", "4c", 0.25, 0.25, 0.25], ["Fe", "4d", 0.25, 0.25, 0.75], ["Sb", "4b", 0, 0, 0.5], ["O", "4e", 0, 0.25, 0.1262], ["O", "4e", 0, 0.25, 0.4282], ["O", "4e", 0, 0.25, 0.8298], ["O", "16j", 0.1957, 0.0422, 0.6241]], "relaxed_in": "r²SCAN+U (U = 2.5 eV on Fe)", "starting_structure": "a guess, made by putting other elements into another crystal's structure, and relaxing or resizing it with learned potentials"}, "ground_state": {"method": "r²SCAN+U", "program": "dft", "energy_above_hull_meV_per_atom": 18, "magnetic_order": "antiferromagnetic"}, "notes_on_the_results": {"notes": ["In the calculated order, spins are opposed in all of the Fe–Fe pairs at 3.73 Å. The real crystal's pattern can be another.", "It is an altermagnet, of d-wave type. No translation or inversion takes one spin's atoms to the other's, but a twofold rotation does. So the two spins' bands are split, with a sign that changes across two surfaces through Γ. Of the orders that were searched, the best that isn't an altermagnet lies 3.8 meV per Fe higher. That compares the best order of each sort on the structure and k-points of the search's rougher runs, and so leaves out what each gains by relaxing. An order that alternates from cell to cell is no altermagnet. For each of the 4 distinct ways to double the cell, the one that is most like this order was also run, with no atom moved from this order's own relaxed structure. The lowest of those, which alternates across the (011) planes, lies 3.7 meV per Fe higher. The energy that is given for the best other order counts the lowest of the doubled cells too.", "The splittings leave out spin–orbit coupling, and are between each band and the same band of the other spin at its k-point. The largest splitting found in the top 1 eV of the filled states is 0.35 eV, between −1.04 and −0.69 eV from the valence top, at the zone-boundary point k = (0.5, 0, 0.5). Bands are paired in order of energy, which understates a splitting where they cross. Here k is in the reciprocal axes of the conventional cell."]}, "run_times": {"this_property": ["r²SCAN+U single point, 5 runs (spin-polarised): from 16 s (22 atoms, 4×4×4 k-mesh) to 39 s (44 atoms, 32 k-points) on 16 vCPUs (AMD EPYC), summing to 2.2 min."]}}